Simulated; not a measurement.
{"formula": "CdSnSbAs", "space_group": "I2_12_12_1", "property": "plasma frequency and Fermi velocity", "method": {"name": "r²SCAN+rVV10", "program": "The DFT code and BoltzTraP2 26.3.1", "known_error": "In our tests on 28 metals, its plasma frequencies missed the measured ones by 13% in the median and were mostly too high, most of all in the magnets Fe and FeSn, at 1.7 and 2.6 times the measured."}, "caution": "Some of these results are doubtful; see the notes after them.", "structure": {"cell": {"a": 6.282, "b": 6.355, "c": 12.459}, "sites": [["Cd", "4c", 0, 0.25, 0.1119], ["Sn", "4c", 0, 0.25, 0.619], ["Sb", "4a", 0.758, 0, 0.25], ["As", "4b", 0.25, 0.9909, 0]], "relaxed_in": "r²SCAN+rVV10", "starting_structure": "a calculated one from the Open Quantum Materials Database"}, "values": {"plasma_frequency_eV": null, "rms_fermi_velocity_1e5_m_per_s": null, "resistivity_times_mean_free_path_1e-16_ohm_m2": null}, "ground_state": {"method": "r²SCAN+rVV10", "program": "dft", "energy_above_hull_meV_per_atom": 21, "magnetic_order": "none"}, "notes_on_the_results": {"notes": ["BoltzTraP2 interpolated the bands from 968 irreducible k-points. The sums over the Fermi surface are at 300 K, without spin–orbit coupling. The plasma frequency is Drude's, unscreened. All electrons are taken to have one mean free path λ, which isn't calculated. Correlations that make electrons heavier are left out. The figures below failed a check, so they are only a guide, and aren't given as values.", "The plasma frequency is 0.18 eV along c, 0.17 along a and 0.16 along b, with a root mean square of 0.17. The root-mean-square velocity is 4.90 × 10⁵ m/s.", "The resistivity times λ is 11000 × 10⁻¹⁶ Ω m² along c, 11000 along a and 12000 along b, with a harmonic mean of 11000. A product of over 999 isn't given as a value, since it is only rough, and the k-mesh's noise can make it far too low.", "With under 0.02 states per eV and atom at the Fermi level the sums are unsure, since the k-meshes may miss or misjudge such small pockets of carriers. The valence and conduction bands overlap by next to nothing, if at all, so the number of carriers depends strongly on the temperature.", "A plasma frequency under 0.2 eV may be mostly the k-mesh's noise.", "The remaining notes are on the crystal's structure and ground state.", "The ground state's bands, in r²SCAN+rVV10, touch or overlap only slightly, and that functional can close a real gap."]}, "run_times": {"this_property": ["r²SCAN+rVV10 single point with band energies, 7 runs (8 atoms, 200 k-points): from 12 s (bands at 59 k-points) to 70 s (bands at 968 k-points) on 16 vCPUs (AMD EPYC), summing to 2.9 min.", "BoltzTraP2, band interpolation and Boltzmann transport, 4 runs (8 atoms, 4 bands): from 3 s (59 irreducible k-points) to 6 s (968 irreducible k-points) on 4 vCPUs (AMD EPYC), summing to 16 s.", "Together these used 47 vCPU-minutes."]}}